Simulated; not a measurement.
{"formula": "Ti3VGe2C2", "space_group": "P3m1", "property": "orbital make-up of the electronic states", "method": {"name": "r²SCAN, with Löwdin's projections of the states", "program": "our DFT code", "known_error": "In our tests on 61 crystals, our DFT code and VASP agreed within 0.05 eV on a centre and 1 point on a share nine times in ten, but another choice of orbitals often changes a share by 10 to 60% of itself, and typically moves a centre by 0.1 eV, or by 0.3 for an early metal's d and 0.7 for a metal's p."}, "notes": ["Our DFT code projects the states on free atoms' orbitals, made orthogonal by Löwdin's method, and our own script averages over energy, so counts and shares are approximate.", "A shell's centre is the mean energy of the middle 80% of its filled states, over all its element's atoms, and its marks are the means around their 10% and 90% points. Its count includes its share of the bonds, so a formally empty shell has one too.", "Energies are from the Fermi level, and states are counted down to −17 eV. A shell may have gaps between its marks, so its centre is a mean and needn't be a level. Weight in a distant band can pull a mark far out, and the centre too.", "Densities of states are of both spins, and are converged to about 5%, except beside narrow peaks and in dips. Those at the Fermi level are averaged over about 0.1 eV, so beside a steep edge they take in its tail.", "The rest of the states lies in shells that aren't named, such as most elements' outer s, or in no orbital, as between the atoms. Most metals' empty p shells aren't projected on, so their neighbours' counts and shares take in part of that weight.", "The remaining notes are on the crystal's structure and ground state.", "r²SCAN can give a metal moments that are too large, or that the real one lacks, and can choose the wrong order."], "caution": "The crystal's structure or ground state is in some doubt; see the notes after the results.", "structure": {"cell": {"a": 3.059, "c": 12.721}, "sites": [["Ti", "1a", 0, 0, 0], ["Ti", "1a", 0, 0, 0.3269], ["Ti", "1b", "1/3", "2/3", 0.5097], ["V", "1b", "1/3", "2/3", 0.8254], ["Ge", "1a", 0, 0, 0.6724], ["Ge", "1b", "1/3", "2/3", 0.1636], ["C", "1c", "2/3", "1/3", 0.418], ["C", "1c", "2/3", "1/3", 0.9088]], "relaxed_in": "r²SCAN", "starting_structure": "a calculated one from the Open Quantum Materials Database"}, "values": {"filled_shells": {"Ti 3d": {"electrons_per_atom": 2.9, "centre_eV": -2.73, "lower_mark_eV": null, "upper_mark_eV": -0.5}, "V 3d": {"electrons_per_atom": 3.9, "centre_eV": -2.57, "lower_mark_eV": -6.4, "upper_mark_eV": -0.3}, "Ge 4s": {"electrons_per_atom": 1.5, "centre_eV": -8.85, "lower_mark_eV": -11.2, "upper_mark_eV": -4.7}, "Ge 4p": {"electrons_per_atom": 2.9, "centre_eV": -3.38, "lower_mark_eV": null, "upper_mark_eV": -1.5}, "C 2p": {"electrons_per_atom": 3.3, "centre_eV": -3.9, "lower_mark_eV": -5.4, "upper_mark_eV": -2.6}}, "states_at_the_fermi_level_per_eV_per_atom": 0.44, "mean_states_per_eV_per_atom_in_ranges_from_the_fermi_level": {"−1.5 to 0 eV": 0.37, "−0.3 to 0 eV": 0.45, "0 to 0.3 eV": 0.45, "0 to 1.5 eV": 0.66}, "shares_at_the_fermi_level_percent": {"Ti 3d": 54, "V 3d": 27, "Ge 4p": 12, "C 2p": 3, "Ge 4s": 1, "the rest": 3}, "states_at_the_fermi_level_per_eV_per_atom_of_its_element": {"Ti 3d": 0.64, "V 3d": 0.94, "Ge 4s": 0.015, "Ge 4p": 0.21, "C 2p": 0.053}}, "ground_state": {"method": "r²SCAN", "program": "our DFT code", "energy_above_hull_meV_per_atom": 11, "magnetic_order": "ferromagnetic", "kind_of_order_is_decided_in_this_method": false}, "notes_on_the_results": {"notes": ["Part of Ti 3d lies far down, among the s bands, which pull its lower mark down to −7.2 eV, so that isn't given as a value.", "Part of Ge 4p lies far down, among the s bands, which pull its lower mark down to −7.7 eV, so that isn't given as a value.", "Within 1.5 eV of the Fermi level the density of states, per eV and atom and averaged over about 0.1 eV, is highest (0.97) at +1.35 eV. Within 1.5 eV of the Fermi level it is lowest (0.28) at −1.00 eV.", "The remaining notes are on the crystal's structure and ground state.", "The magnetic order is undecided, since the lowest states are too close to rank with confidence."]}, "run_times": {"this_property": ["Our DFT code, r²SCAN single point with density of states, 2 runs (8 atoms, 3,750-point k-mesh for the density of states, spin-polarised): 45 s (507 k-points) and 82 s (2,000 k-points) on 16 vCPUs (AMD EPYC)."]}}